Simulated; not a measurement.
{"formula": "MgPd2Ga2", "space_group": "C2/c", "property": "Bader charges", "method": {"name": "r²SCAN, with Bader's analysis of the density", "program": "our DFT code", "known_error": "In our tests on over 100 crystals, our DFT code's and VASP's mean charges of an element differed by 0.01 e in the median, and by about 0.3 e at most, in perchlorates, where our DFT code's match a calculation with all the electrons."}, "notes": ["A Bader charge is not an oxidation state: in a salt it's usually smaller, and in an alloy it also counts how the atoms share the space.", "Our own script averages the atoms' charges, and gives any maximum of the density on a bond between two like atoms of a non-metal or metalloid to those atoms.", "Electrons between the atoms, as in an electride, count as an atom's unless the density has a maximum there."], "values": {"mean_charges_e": {"Mg": 1.6, "Pd": -1.07, "Ga": 0.27}, "mean_basin_volumes_Å3": {"Mg": 6.0, "Pd": 21.7, "Ga": 15.3}}, "structure": {"cell": {"a": 7.482, "b": 6.486, "c": 6.8, "beta": 103.86}, "sites": [["Mg", "4e", 0, 0.1414, 0.25], ["Pd", "8f", 0.1541, 0.2239, 0.6607], ["Ga", "8f", 0.1693, 0.4351, 0.9825]], "relaxed_in": "r²SCAN", "starting_structure": "a calculated one from the Alexandria database"}, "ground_state": {"method": "r²SCAN", "program": "our DFT code", "energy_above_hull_meV_per_atom": 28, "magnetic_order": "none"}, "run_times": {"this_property": ["Our DFT code, r²SCAN single point with Bader charges (10 atoms, 605 k-points): 19 s on 16 vCPUs (AMD EPYC)."]}}